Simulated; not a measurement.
{"formula": "CdSnAsP", "space_group": "I2_12_12_1", "property": "quasiparticle band gap", "method": {"name": "G₀W₀ from r²SCAN, without phonons or spin–orbit coupling, but for the values that name the coupling", "program": "dft", "known_error": "In our tests on 16 semiconductors with heavy atoms, none an oxide, G₀W₀ from r²SCAN missed the measured band gap by 0.2 eV on average without spin–orbit coupling, and by 0.13 with it."}, "notes": ["For the gap with spin–orbit coupling, each band edge is moved as the coupling moves it in r²SCAN.", "The DFT code gives the quasiparticle levels, and our own scripts extrapolate them in plane waves and k-points and interpolate them onto a denser mesh of k-points."], "structure": {"cell": {"a": 5.967, "b": 6.04, "c": 11.78}, "sites": [["Cd", "4c", 0, 0.25, 0.1157], ["Sn", "4c", 0, 0.25, 0.6237], ["As", "4a", 0.2479, 0, 0.25], ["P", "4b", 0.25, 0.5122, 0]], "relaxed_in": "r²SCAN+rVV10", "starting_structure": "a calculated one, made by putting other elements into a structure from the Materials Project or the Crystallography Open Database and relaxing it with the learned potential PET-OMat"}, "values": {"band_gap_eV": 0.66, "gap_type": "direct", "valence_top_at": "Γ", "conduction_bottom_at": "Γ", "least_direct_gap_eV": 0.66, "numerical_error_eV": 0.07, "quasiparticle_weight_at_valence_top": 0.73, "quasiparticle_weight_at_conduction_bottom": 0.75, "gap_between_the_same_states_in_r²SCAN_eV": 0.42, "gap_between_the_same_states_with_bare_exchange_eV": 5.1, "band_gap_with_spin_orbit_eV": 0.63, "least_direct_gap_with_spin_orbit_eV": 0.63}, "ground_state": {"method": "r²SCAN+rVV10", "program": "dft", "energy_above_hull_meV_per_atom": 4, "band_gap_eV": 0.4, "band_gap_with_spin_orbit_eV": 0.36, "magnetic_order": "none"}, "notes_on_the_results": {"notes": ["G₀W₀ starts from r²SCAN without rVV10, whose gap on this structure is 0.42 eV.", "On 64 k-points, with the screening and the empty bands cut off at 100 eV, G₀W₀'s gap is an unconverged 0.66 eV. Extrapolating the mesh, from 32 and 64 points, changes that by +0.05 eV. Extrapolating the basis, by runs with harder PAW files and cutoffs of up to 260 eV on a coarser mesh, and by a remainder that is fitted to higher cutoffs in small cells, changes it by −0.04 eV. The numerical error is about ±0.07 eV, mostly from the basis."]}, "run_times": {"this_property": ["G₀W₀@r²SCAN quasiparticle energies with their ground state, 4 runs (8 atoms): from 8 s (4 k-points, 536 bands, 100 eV screening cutoff) to 55 s (32 k-points, 536 bands, 100 eV screening cutoff) on 4 vCPUs (AMD EPYC), summing to 1.7 min.", "G₀W₀@r²SCAN quasiparticle energies with their ground state, 2 runs (8 atoms): 22 s (4 k-points, 2,083 bands, 260 eV screening cutoff) and 25 s (4×4×4 k-mesh, 536 bands, 100 eV screening cutoff) on 16 vCPUs (AMD EPYC).", "r²SCAN+rVV10 single point with band energies (8 atoms, 135 k-points, bands at 16 k-points): 16 s on 4 vCPUs (Intel Xeon 6975P-C).", "r²SCAN single point, 2 runs (8 atoms): 11 s (48 k-points) and 15 s (200 k-points) on 4 vCPUs (AMD EPYC).", "r²SCAN single point with band energies (8 atoms, 135 k-points, bands at 115 k-points): 12 s on 16 vCPUs (AMD EPYC).", "r²SCAN single point with band energies (8 atoms, 135 k-points, bands at 4 k-points): 16 s on 4 vCPUs (AMD EPYC).", "r²SCAN+SOC single point with band energies (8 atoms, 75 k-points, with a search for the band edges over many further k-points): 16 s on 16 vCPUs (AMD EPYC).", "Together these used 31 vCPU-minutes."]}}